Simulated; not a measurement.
{"formula": "SrGa2As2O7", "space_group": "R32", "property": "point defect", "of": {"defect": "interstitial H"}, "method": {"name": "HSE06 supercell at one k-point, with the atoms held where r²SCAN left them after a search in PBEsol, and corrected for its size", "program": "VASP 6.6.1, with our DFT code for the band gap and the permittivities, and pydefect 0.10.1 for the correction", "known_error": "Hydrogen's levels were 0.09 eV from measured ones on average in eight semiconductors, though in wide gaps it came out deep where a shallow state is also seen."}, "notes": ["Charges from +1 to −1 were calculated, in a supercell of 48 atoms whose images lie 10.1 Å apart. There, at one mean-value k-point, away from Γ, VASP relaxed twelve defect structures with PBEsol, and then, with r²SCAN, the best at each charge that the defect held. A relaxation stops, often at its first step in the second functional, once it is predicted to gain under 4 meV more in the first or 8 meV in the second, and that gain is counted. One that runs out of steps may have up to 50 meV left. The size correction (after Kumagai and Oba) uses a static permittivity of 5.5 to 11.3 by axis.", "Only its likeliest places were calculated, so a lower one may have been missed. Only the nearest neighbours are listed, so longer bonds may be left out.", "The remaining notes are on the crystal's structure and ground state.", "The gap in r²SCAN is typically 20 to 30% too narrow, by our tests."], "caution": "Some of these results are doubtful; see the notes after them.", "values": {"host_band_gap_eV": 5.38, "stable_charges": [1, -1], "transition_levels": [{"charges": "+1/-1", "above_valence_band_eV": 3.49, "below_conduction_band_eV": 1.89}]}, "structure": {"cell": {"a": 5.26, "c": 24.33}, "sites": [["Sr", "3a", 0, 0, 0], ["Ga", "6c", 0, 0, 0.4275], ["As", "6c", 0, 0, 0.231], ["O", "3b", 0, 0, 0.5], ["O", "18f", 0.0209, 0.4006, 0.9353]], "relaxed_in": "r²SCAN", "starting_structure": "a calculated one from the Open Quantum Materials Database"}, "ground_state": {"method": "r²SCAN", "program": "our DFT code", "energy_above_hull_meV_per_atom": 10, "magnetic_order": "none"}, "notes_on_the_results": {"notes": ["The perfect crystal gains by a distortion that a defect or a carrier set off in another calculation, so it is probably unstable at 0 K, and these numbers are for the undistorted form.", "VASP then ran HSE06 on four of the defect's structures and on the perfect cell, with the atoms held. Those are the states that were stable in r²SCAN or might become so, and the hybrid hasn't tested any other charge. The valence-band top is the perfect cell's highest level, moved by r²SCAN's step from its k-point to the true top, and the gap of 5.4 eV is HSE06's by our DFT code.", "As the Fermi level rises through the gap, the defect's charge goes from +1 to −1. (+1/−1) lies 3.49 eV above the valence-band top and 1.89 eV below the conduction-band bottom. It takes more than one electron at once (negative U), and there the charge 0 lies 0.86 eV higher.", "Counting from the valence-band top, the study from r²SCAN's energies, in the same gap, has (+1/−1) at 3.29 eV.", "At a charge of +1, it has 1 O at 0.97 Å. At a charge of −1, it has 1 Ga at 1.69 Å, and one O atom has moved 0.8 Å away from it.", "At a charge of −1 at least one starting structure didn't settle, or rearranged the whole cell, and is left out.", "HSE06 often makes so wide a gap too narrow, by a few tenths of an eV or, in the widest, by over 2 eV, so levels may lie further from one edge or both than is given, and one just inside the true gap may be missed."]}, "run_times": {"this_property": ["Our DFT code, r²SCAN single point (12 atoms, 49 k-points): 8 s on 4 vCPUs (AMD EPYC).", "Our DFT code, HSE06 single point with band energies (12 atoms, 36 k-points, bands at 2 k-points): 37 s on 16 vCPUs (AMD EPYC).", "Our DFT code, r²SCAN single point with band energies (12 atoms, 108 k-points, bands at 4 k-points): 11 s on 4 vCPUs (AMD EPYC).", "Our DFT code, r²SCAN DFPT Γ-point phonons, permittivity and Born charges with their ground state (12 atoms, 49 k-points, further k-points of its own for the field's response): 16 s on 16 vCPUs (AMD EPYC).", "pydefect, finite-size charge corrections, 22 runs: 3 to 4 s each on 4 vCPUs (AMD EPYC), summing to 71 s.", "Its runs, timed or not, include those on the perfect crystal, and the semilocal search for the defect's structures."]}}